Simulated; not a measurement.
{"formula": "V2MoB6", "space_group": "P6/mmm", "property": "orbital make-up of the electronic states", "method": {"name": "r²SCAN, with Löwdin's projections of the states", "program": "our DFT code", "known_error": "In our tests on 61 crystals, our DFT code and VASP agreed within 0.05 eV on a centre and 1 point on a share nine times in ten, but another choice of orbitals often changes a share by 10 to 60% of itself, and typically moves a centre by 0.1 eV, or by 0.3 for an early metal's d and 0.7 for a metal's p."}, "notes": ["Our DFT code projects the states on free atoms' orbitals, made orthogonal by Löwdin's method, and our own script averages over energy, so counts and shares are approximate.", "A shell's centre is the mean energy of the middle 80% of its filled states, over all its element's atoms, and its marks are the means around their 10% and 90% points. Its count includes its share of the bonds, so a formally empty shell has one too.", "Energies are from the Fermi level, and states are counted down to −17 eV. A shell may have gaps between its marks, so its centre is a mean and needn't be a level. Weight in a distant band can pull a mark far out, and the centre too.", "Densities of states are of both spins, and are converged to about 5%, except beside narrow peaks and in dips. Those at the Fermi level are averaged over about 0.1 eV, so beside a steep edge they take in its tail.", "The rest of the states lies in shells that aren't named, such as most elements' outer s, or in no orbital, as between the atoms. Most metals' empty p shells aren't projected on, so their neighbours' counts and shares take in part of that weight."], "structure": {"cell": {"a": 5.231, "c": 3.075}, "sites": [["V", "2c", "1/3", "2/3", 0], ["Mo", "1a", 0, 0, 0], ["B", "6k", 0.3374, 0, 0.5]], "relaxed_in": "r²SCAN", "starting_structure": "a calculated one from the Alexandria database"}, "values": {"filled_shells": {"V 3d": {"electrons_per_atom": 3.9, "centre_eV": -3.34, "lower_mark_eV": -8.0, "upper_mark_eV": -0.4}, "Mo 4d": {"electrons_per_atom": 5.2, "centre_eV": -4.73, "lower_mark_eV": -10.0, "upper_mark_eV": -0.8}, "B 2p": {"electrons_per_atom": 2.5, "centre_eV": -6.55, "lower_mark_eV": -11.3, "upper_mark_eV": -3.4}}, "states_at_the_fermi_level_per_eV_per_atom": 0.36, "mean_states_per_eV_per_atom_in_ranges_from_the_fermi_level": {"−1.5 to 0 eV": 0.28, "−0.3 to 0 eV": 0.37, "0 to 0.3 eV": 0.4, "0 to 1.5 eV": 0.74}, "shares_at_the_fermi_level_percent": {"V 3d": 61, "Mo 4d": 21, "B 2p": 16, "the rest": 2}, "states_at_the_fermi_level_per_eV_per_atom_of_its_element": {"V 3d": 0.98, "Mo 4d": 0.67, "B 2p": 0.088}}, "ground_state": {"method": "r²SCAN", "program": "our DFT code", "energy_above_hull_meV_per_atom": 64, "magnetic_order": "none"}, "notes_on_the_results": {"notes": ["Within 1.5 eV of the Fermi level the density of states, per eV and atom and averaged over about 0.1 eV, is highest (1.07) at +1.10 eV. Within 1.5 eV of the Fermi level it is lowest (0.15) at the lower end of that range."]}, "run_times": {"this_property": ["Our DFT code, r²SCAN single point with density of states (9 atoms, 768 k-points, 4,725-point k-mesh for the density of states): 19 s on 4 vCPUs (AMD EPYC)."]}}